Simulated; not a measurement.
{"formula": "AlVO4", "space_group": "I-4", "property": "Seebeck coefficient against doping and temperature", "of": {"carriers": "holes"}, "method": {"name": "Boltzmann equation at a constant relaxation time, on r²SCAN's bands with spin–orbit coupling", "program": "The DFT code and BoltzTraP2 26.3.1", "known_error": "In our only tests with gaps over 1 eV in r²SCAN, on three oxides and TiCoSb, whose gaps reach 2.2 eV, it fell short of all 14 measured coefficients, typically by a third."}, "notes": ["BoltzTraP2 interpolated the bands from 196 k-points that symmetry leaves distinct, and misses further points near the edges by about 1 meV.", "Each mass is that of one parabolic band with as many holes and the same conductivity or Seebeck coefficient.", "The values without an axis are for grains of all orientations side by side.", "While one sign of carrier conducts, the coefficient depends on how the relaxation time changes with energy, and not on its length. The second set of values has scattering in proportion to the density of states, which in doped crystals missed measurements by more, nearly always falling short, and sometimes had the wrong sign.", "Doping only moves the Fermi level in the static crystal's bands, which is crude at 10²¹ per cm³. Phonon drag and polarons are left out, and whether the crystal can be so doped or so heated isn't calculated.", "The remaining notes are on the crystal's structure and ground state.", "In our tests on thirteen oxides of pentavalent V, the gap in r²SCAN was from 13% narrower than the measured one to 30% wider, and more often wider."], "caution": "Some of these results are doubtful; see the notes after them.", "values": {"net_doping_per_cm3": [1e+18, 1e+19, 1e+20, 1e+21], "seebeck_coefficient_microvolt_per_K": {"300 K": [779, 580, 382, 184], "600 K": [833, 635, 436, 238], "900 K": [863, 664, 466, 267]}, "seebeck_coefficient_with_scattering_by_density_of_states_microvolt_per_K": {"300 K": [757, 559, 363, 176], "600 K": [826, 628, 430, 233], "900 K": [858, 660, 461, 263]}, "seebeck_coefficient_by_axis_microvolt_per_K": {"a": {"300 K": [778, 580, 382, 183], "600 K": [832, 634, 436, 237], "900 K": [862, 664, 465, 266]}, "c": {"300 K": [780, 581, 383, 185], "600 K": [835, 636, 438, 239], "900 K": [865, 666, 468, 269]}}, "conductivity_over_relaxation_time_1e18_per_ohm_m_s": {"300 K": [0.011, 0.11, 1.1, 11], "600 K": [0.01, 0.1, 1.0, 10], "900 K": [0.0094, 0.094, 0.94, 9.3]}, "conductivity_over_relaxation_time_by_axis_1e18_per_ohm_m_s": {"a": {"300 K": [0.011, 0.11, 1.1, 11], "600 K": [0.011, 0.11, 1.1, 10], "900 K": [0.0098, 0.098, 0.97, 9.6]}, "c": {"300 K": [0.01, 0.1, 1.0, 9.9], "600 K": [0.0094, 0.094, 0.94, 9.3], "900 K": [0.0088, 0.088, 0.88, 8.7]}}, "fermi_level_below_the_valence_band_top_eV": {"300 K": [-0.17, -0.11, -0.05, 0.02], "600 K": [-0.39, -0.27, -0.15, -0.02], "900 K": [-0.62, -0.44, -0.26, -0.08]}, "conductivity_mass_in_electron_masses": {"300 K": [2.6, 2.6, 2.6, 2.6], "600 K": [2.8, 2.8, 2.8, 2.8], "900 K": [3.0, 3.0, 3.0, 3.0]}, "seebeck_mass_in_electron_masses": {"300 K": [9.1, 9.1, 9.0, 8.3], "600 K": [6.9, 6.9, 6.9, 6.6], "900 K": [5.8, 5.8, 5.8, 5.6]}, "highest_power_factor_over_relaxation_time_1e10_W_per_m_K2_s": {"300 K": 36, "600 K": 57, "900 K": 66}, "doping_at_that_power_factor_per_cm3": {"300 K": 1e+21, "600 K": 1e+21, "900 K": 1e+21}, "seebeck_coefficient_at_that_power_factor_microvolt_per_K": {"300 K": 184, "600 K": 238, "900 K": 267}, "gap_of_these_bands_eV": 3.82}, "structure": {"cell": {"a": 5.547, "c": 7.937}, "sites": [["Al", "2a", 0, 0, 0], ["V", "2c", 0, 0.5, 0.25], ["O", "8g", 0.0438, 0.2536, 0.1267]], "relaxed_in": "r²SCAN", "starting_structure": "a calculated one from the Open Quantum Materials Database"}, "ground_state": {"method": "r²SCAN", "program": "dft", "energy_above_hull_meV_per_atom": 40, "magnetic_order": "none"}, "notes_on_the_results": {"notes": ["The bands have a gap of 3.82 eV, against a gap of 3.82 eV without spin–orbit coupling.", "Within 0.3 eV of their top, the valence bands have maxima at Γ (one valley, shared by 2 bands) and at Γ (one valley, 0.09 eV lower).", "The highest power factor is sought among the dopings of 10¹⁷ to 10²¹ per cm³ that give the coefficient the carriers' own sign, and leave the Fermi level within 0.5 eV of the gap. At 300, 600 and 900 K it is still rising at one of those limits.", "The remaining notes are on the crystal's structure and ground state.", "The crystal's relaxation moved far from the starting structure.", "The crystal lies 40 meV per atom above another structure of this formula, one from the Materials Project in space group P-1."]}, "run_times": {"this_property": ["r²SCAN+SOC single point with band energies, 2 runs (6 atoms, 4×4×4 k-mesh): 8 s (bands at 48 k-points) and 9 s (bands at 188 k-points) on 16 vCPUs.", "BoltzTraP2, band interpolation and Boltzmann transport (6 atoms, 14 bands, 196 irreducible k-points): 8 s on 4 vCPUs (AMD EPYC).", "BoltzTraP2, band interpolation and search for valleys (6 atoms, 14 bands, 196 irreducible k-points): 3 s on 4 vCPUs (AMD EPYC).", "Together these used 5.3 vCPU-minutes."]}}